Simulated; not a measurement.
{"formula": "Ag2CuAsS4", "space_group": "I-4", "property": "piezoelectric response", "method": {"name": "r²SCAN, from the Berry phases and stresses of strained cells, the Born charges and the vibrations at Γ, at 0 K", "program": "dft", "known_error": "In our tests of r²SCAN on three crystals like wurtzite, d₃₃ was 2 to 20% from the measured one, and a soft crystal's coefficients, or those whose electrons' and atoms' parts largely cancel, can be much further off."}, "notes": ["The coefficients are the independent ones of one domain, in Voigt's notation, with x along a and y in the plane of a and b. e is for a held strain, and d for a free crystal.", "The remaining notes are on the crystal's structure and ground state.", "r²SCAN puts Cu's and Ag's filled d levels too high, so such a compound's gap is typically 0.6 to 1.1 eV too narrow, and can close."], "caution": "Some of these results are doubtful; see the notes after them.", "structure": {"cell": {"a": 5.696, "c": 10.343}, "sites": [["Ag", "2a", 0, 0, 0], ["Ag", "2c", 0, 0.5, 0.25], ["Cu", "2b", 0, 0, 0.5], ["As", "2d", 0, 0.5, 0.75], ["S", "8g", 0.2045, 0.2574, 0.6251]], "relaxed_in": "r²SCAN", "starting_structure": "a calculated one from the Alexandria database"}, "values": {"largest_longitudinal_e_C_per_m2": 0.39, "largest_longitudinal_d_pC_per_N": null, "largest_shear_d_pC_per_N": null, "size_of_hydrostatic_d_pC_per_N": 0.0, "largest_longitudinal_g_mV_m_per_N": null, "largest_thickness_coupling_k2_percent": null, "largest_shear_thickness_coupling_k2_percent": null, "largest_clamped_film_e31f_C_per_m2": 0.53, "largest_harvesting_figure_GPa": null, "e_C_per_m2": {"e14": 0.45, "e15": 0.0, "e31": -0.01, "e36": 0.13}, "d_pC_per_N": null, "elastic_constants_GPa": {"C11": 83.9, "C12": 60.4, "C13": 57.5, "C33": 73.5, "C44": 16.6, "C66": 26.8, "C16": -1.7}}, "ground_state": {"method": "r²SCAN", "program": "dft", "energy_above_hull_meV_per_atom": 13, "magnetic_order": "none"}, "notes_on_the_results": {"notes": ["Strain coefficients, for a free crystal, as calculated but too unsure to count: d₁₄ = 26.9, d₁₅ = 0.2, d₃₁ = −0.1 and d₃₆ = 4.7 pC/N.", "The longitudinal e is largest in size along (x, y, z) = (0.58, 0.58, 0.58), at +0.39 C/m². Of that, −0.60 comes from the electrons with the atoms held, and +0.99 from the atoms' shifts.", "The coupling k² of a plate's longitudinal thickness vibration is too unsure to count as a result, since a strain or a vibration is so soft that a small error in its stiffness would change it by more than a quarter. A shear thickness vibration's k² is too unsure to count as a result, since a small error in the forces would change it by more than a quarter.", "In a film that its substrate holds in the plane, the transverse coefficient e₃₁,f, which is the charge on its faces for a stretch in the plane, is up to 0.53 C/m² in size, with the film's normal along (x, y, z) = (0.56, 0.56, 0.61). With that normal, e₃₁,f is −0.53 C/m² for a stretch along (x, y, z) = (−0.46, −0.41, 0.79), against −0.34 for one across that. Of the −0.53, +0.63 comes from the electrons with the atoms held, and −1.16 from the atoms' shifts. Its square over the permittivity is too unsure to count as a result, since a small error in the forces would change that by more than a quarter.", "The strain coefficients d are too unsure to count one by one, since together they would change by more than a quarter with C₁₁, C₂₂, … C₆₆ each 1 GPa stiffer and the vibrations stiffer by their likely error. Most of that change comes from the vibrations, the lowest of which is at 20 cm⁻¹. So stiffened, the largest longitudinal d would be 7.8 pC/N, a plate's largest voltage coefficient g would be 68.0 mV m/N and the largest shear coefficient would be 18.1 pC/N. The crystal isn't polar, so an equal pressure on all sides gives no polarisation.", "Those oversensitive figures came out as follows: the longitudinal k² 1.4%, the shear k² 9.8%, e₃₁,f²/ε 2.5 GPa, the largest longitudinal d 11.2 pC/N, a plate's largest g 95.0 mV m/N and the largest shear coefficient 26.9 pC/N.", "The lowest vibration at Γ, at 20 cm⁻¹, is too near zero to tell whether the crystal would distort."]}, "run_times": {"this_property": ["r²SCAN DFPT Γ-point phonons, permittivity and Born charges with their ground state (8 atoms, 245 k-points, 9×9×9 k-mesh for the density and further k-points of its own for the field's response): 2.0 min on 16 vCPUs (AMD EPYC).", "r²SCAN single point with Berry-phase polarisation (8 atoms, 8×8×8 k-mesh): 50 s on 4 vCPUs (AMD EPYC).", "r²SCAN single point with Berry-phase polarisation, 4 runs (8 atoms, 8×8×8 k-mesh): 37 to 49 s each on 16 vCPUs (AMD EPYC), summing to 3.0 min.", "Together these used 82 vCPU-minutes."]}}